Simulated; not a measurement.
{"material": "amorphous SiO₂/largely crystalline HfO₂ with an oxide layer of 50% Ca and 50% Po", "family": "dipole layers between amorphous silica and largely crystalline hafnia", "design": {"dopant": "Ca", "codopant": "Po", "share": 50}, "added_cations_1e14_per_cm2": {"Ca": 3.63, "Po": 3.63}, "method": "Learned potentials made this structure. NEP89 quenched the two films, and PET-MAD relaxed them, and then, with every mass set to 25 u, melted the middle of the stack at 5000 K, held it at 3200 K for 4.5 ps, cooled it to 1400 K in 9 ps and then to 100 K, and relaxed it. r²SCAN at 500 eV (PAW, Γ point, dipole correction) then relaxed it for up to 12 steps, towards 0.12 eV/Å. Atoms tagged 0 stayed where the potentials put them, and those tagged 2 moved as one body. The undoped stacks' and crystalline oxides' values were calculated beforehand in the DFT code, with the same PAW files. A threshold shift is the vacuum step of a blank, which is the same stack with a layer of HfO₂, less this stack's.", "check_against_measurements": "This method missed its check: for six elements, differences between mean shifts were 0.32 V off, where 0.25 was allowed and predicting no change gives 0.44. That supports a large change's direction, and not its size. The other quantities are unchecked. No measured shift was compared for Ca. No measured shift was compared for Po.", "limits": "There is no silicon channel, gate metal or fixed charge, and the layer was put at the interface by hand. The potentials have no explicit long-range electrostatics. PET-MAD's energies favour large dipoles more than r²SCAN's do, so it probably exaggerates differences between layers. The slab's free faces can set its gap. The melt's height is fixed by an assumed volume for each oxide, which the added thickness mostly repeats.", "note": "This is one small glass. Its step scatters from glass to glass by 0.6 to 1.2 V, depending on the layer, so only the mean of many is a prediction. A state's shares are as the DFT code divides it among the atoms, and another division would give other shares.", "zero_of_the_shifts": "The blank only adds HfO₂ to HfO₂, which should shift nothing, yet its vacuum step lies 0.26 ± 0.05 V from that of the stack with no layer, for an unknown cause. So the zero of these shifts is unsure by about that much, and those from the blank were mostly more negative than the measured ones.", "threshold_shift_of_all_cells_V": {"mean": -0.968, "standard_error": 0.074, "cells": 127, "mean_from_the_stack_with_no_layer": -0.707}, "r2SCAN": {"vacuum_step_hafnia_less_silica_eV": -1.013, "slab_gap_eV": 3.263, "highest_filled_state_shares": {"O": 0.94, "Si": 0.04, "Hf": 0.0, "Ca": 0.01, "Po": 0.01}, "lowest_empty_state_shares": {"O": 0.46, "Si": 0.02, "Hf": 0.14, "Ca": 0.01, "Po": 0.37}, "threshold_shift_V": -0.915, "largest_force_left_eV_per_angstrom": 0.105, "dopants": {"Ca": {"effective_coordination_number": 5.02, "oxygen_bond_angstrom": 2.339, "share_of_its_oxygens_on_Si": 0.14, "share_of_its_oxygens_on_Hf": 0.77}, "Po": {"effective_coordination_number": 3.84, "oxygen_bond_angstrom": 2.096, "share_of_its_oxygens_on_Si": 0.14, "share_of_its_oxygens_on_Hf": 0.71}}, "Si_O_Si_bridges": 45, "oxygens_on_one_Si": 6, "O_O_bonds": 0}, "structure_from_the_learned_potentials": {"cell_angstrom": [10.5, 10.5, 29.0], "elements": "O O O O Si O O Si Si Si O O Si O O O O Si Si O O O O O Si Si O Si O O O O O Si Si Si O Si Si Si Si O O O O O O Si O O O O O O O O O O Si Si Si O O Si O O Si O O O Si O O O O O Hf O O Hf O O O O Hf O O O O O O O Hf O Hf O Hf O O Hf O O Hf Hf Hf Hf O Hf Hf O O Hf O O Hf O O O O O O Hf Hf O Hf O O O O O Hf Hf Hf O O Hf O Hf O O Hf O O O O O Ca O O Po O O Po O O Ca Ca O Po O O O Po Ca", "tags": "10110100000110001001000101100101011111111000110110010101111011101001000121111222212212211111221112221112111221121212212121112112121222221221122211111111111111111111", "positions_angstrom": [[2.731, 7.006, 10.01], [8.428, 9.501, 7.332], [1.202, 2.53, 9.554], [1.317, 8.296, 14.841], [6.46, 1.243, 5.855], [7.642, 7.079, 11.658], [7.334, 5.438, 5.572], [0.918, 10.482, 6.369], [5.293, 10.36, 8.1], [8.407, 6.592, 6.03], [3.147, 2.494, 5.938], [0.528, 2.759, 16.733], [6.684, 8.098, 10.88], [2.041, 4.934, 5.908], [6.105, 4.55, 7.822], [6.341, 0.931, 7.448], [5.099, 10.396, 9.687], [0.314, 2.493, 8.182], [7.405, 8.448, 8.027], [1.792, 9.971, 9.975], [0.814, 1.424, 7.092], [8.409, 8.034, 5.2], [5.873, 8.886, 7.638], [4.552, 5.133, 10.05], [0.693, 5.272, 6.776], [5.084, 10.367, 11.301], [5.407, 1.364, 11.855], [3.574, 0.929, 5.983], [9.287, 2.164, 8.575], [5.477, 2.848, 9.69], [3.861, 0.274, 7.459], [3.661, 9.843, 11.854], [2.281, 0.068, 5.471], [0.516, 9.422, 9.143], [0.21, 8.827, 13.733], [0.505, 5.128, 12.188], [3.989, 6.405, 12.35], [1.224, 6.65, 9.562], [9.006, 1.215, 9.863], [8.507, 6.613, 12.917], [2.105, 10.156, 11.547], [7.872, 6.982, 7.523], [10.147, 10.115, 5.421], [5.003, 0.852, 5.185], [6.292, 9.387, 11.827], [0.228, 7.927, 9.633], [0.218, 3.897, 7.441], [6.383, 2.382, 10.969], [1.871, 1.236, 11.828], [9.927, 5.966, 6.005], [1.153, 6.205, 8.004], [5.302, 7.522, 10.331], [7.592, 0.254, 5.195], [1.113, 9.233, 12.429], [3.555, 4.084, 7.949], [7.473, 1.302, 10.317], [1.296, 5.737, 13.398], [7.068, 3.423, 11.971], [0.859, 2.274, 11.134], [6.264, 4.364, 6.19], [4.099, 6.503, 10.789], [9.707, 10.299, 9.521], [0.591, 5.623, 10.646], [4.898, 4.13, 8.862], [9.828, 1.731, 11.178], [6.743, 2.852, 5.74], [3.355, 4.049, 6.323], [0.929, 3.557, 12.09], [0.94, 9.397, 7.573], [4.732, 4.597, 5.635], [8.635, 9.6, 5.722], [7.552, 8.588, 9.615], [4.566, 9.566, 21.999], [5.7, 2.903, 18.532], [3.207, 7.685, 20.098], [7.449, 6.046, 14.007], [4.403, 4.408, 17.667], [7.335, 0.82, 23.759], [2.037, 9.564, 21.793], [0.795, 2.566, 23.382], [7.334, 7.822, 23.771], [8.245, 6.117, 18.041], [7.334, 4.315, 23.765], [4.891, 4.32, 23.808], [8.013, 3.785, 13.885], [4.891, 7.814, 23.81], [4.57, 2.568, 21.994], [8.525, 7.883, 20.027], [6.004, 0.861, 19.98], [8.136, 4.325, 20.123], [3.233, 4.293, 20.159], [3.218, 2.662, 18.02], [6.04, 2.567, 23.388], [9.813, 9.566, 22.002], [4.62, 1.141, 18.532], [3.188, 6.072, 17.97], [7.347, 2.432, 19.713], [4.893, 0.819, 23.81], [7.286, 6.075, 21.81], [6.038, 9.566, 23.391], [0.55, 7.169, 18.903], [6.008, 7.902, 19.946], [7.34, 6.119, 16.111], [0.789, 6.067, 23.384], [1.96, 2.674, 19.603], [9.473, 7.967, 17.907], [8.469, 0.778, 20.254], [3.452, 7.816, 22.279], [6.034, 6.067, 23.391], [8.832, 7.499, 16.115], [3.986, 8.969, 15.066], [8.699, 7.818, 22.292], [8.471, 4.453, 15.733], [7.284, 9.568, 21.806], [7.222, 6.197, 19.759], [4.568, 6.068, 21.991], [10.147, 4.32, 23.812], [8.524, 2.322, 18.094], [2.088, 7.82, 23.757], [9.354, 5.202, 12.605], [9.815, 6.07, 21.998], [1.964, 5.963, 19.62], [7.159, 9.658, 19.711], [3.195, 0.899, 20.011], [3.454, 4.318, 22.276], [3.124, 4.247, 15.663], [0.792, 4.295, 19.306], [2.041, 2.569, 21.793], [5.815, 7.533, 16.707], [2.088, 4.313, 23.75], [4.582, 7.64, 18.539], [3.456, 0.817, 22.276], [8.702, 4.319, 22.291], [10.148, 0.818, 23.811], [9.817, 2.57, 21.998], [0.793, 9.564, 23.383], [0.464, 9.402, 17.398], [8.705, 0.818, 22.288], [2.088, 0.814, 23.747], [5.532, 5.709, 18.819], [5.647, 9.513, 16.135], [2.038, 6.073, 21.797], [10.146, 7.815, 23.815], [7.29, 2.572, 21.804], [8.448, 9.747, 18.098], [7.218, 10.055, 15.106], [4.729, 2.517, 14.999], [9.577, 7.761, 13.281], [9.402, 2.342, 13.962], [2.311, 9.818, 15.975], [0.612, 1.155, 18.976], [6.877, 2.196, 14.398], [8.191, 0.641, 13.666], [4.735, 0.806, 16.485], [5.681, 4.685, 16.193], [9.59, 4.274, 17.81], [3.111, 6.61, 14.276], [9.986, 10.155, 14.336], [1.452, 3.244, 14.966], [2.583, 1.62, 14.748], [3.172, 9.075, 17.7], [5.62, 9.663, 18.215], [9.864, 0.895, 17.392], [1.68, 9.482, 19.505]]}, "structure_after_r2SCAN": {"cell_angstrom": [10.5, 10.5, 29.0], "elements": "O O O O Si O O Si Si Si O O Si O O O O Si Si O O O O O Si Si O Si O O O O O Si Si Si O Si Si Si Si O O O O O O Si O O O O O O O O O O Si Si Si O O Si O O Si O O O Si O O O O O Hf O O Hf O O O O Hf O O O O O O O Hf O Hf O Hf O O Hf O O Hf Hf Hf Hf O Hf Hf O O Hf O O Hf O O O O O O Hf Hf O Hf O O O O O Hf Hf Hf O O Hf O Hf O O Hf O O O O O Ca O O Po O O Po O O Ca Ca O Po O O O Po Ca", "tags": "10110100000110001001000101100101011111111000110110010101111011101001000121111222212212211111221112221112111221121212212121112112121222221221122211111111111111111111", "positions_angstrom": [[2.752, 7.024, 9.977], [8.428, 9.501, 7.332], [1.214, 2.517, 9.54], [1.325, 8.2, 14.746], [6.46, 1.243, 5.855], [7.631, 7.017, 11.59], [7.334, 5.438, 5.572], [0.918, 10.482, 6.369], [5.293, 10.36, 8.1], [8.407, 6.592, 6.03], [3.147, 2.494, 5.938], [0.554, 2.636, 16.606], [6.687, 8.073, 10.852], [2.041, 4.934, 5.908], [6.105, 4.55, 7.822], [6.341, 0.931, 7.448], [5.102, 10.394, 9.684], [0.314, 2.493, 8.182], [7.405, 8.448, 8.027], [1.822, 9.953, 9.936], [0.814, 1.424, 7.092], [8.409, 8.034, 5.2], [5.873, 8.886, 7.638], [4.561, 5.128, 10.051], [0.693, 5.272, 6.776], [5.091, 10.341, 11.289], [5.413, 1.341, 11.843], [3.574, 0.929, 5.983], [9.287, 2.164, 8.575], [5.451, 2.826, 9.672], [3.861, 0.274, 7.459], [3.67, 9.825, 11.844], [2.281, 0.068, 5.471], [0.524, 9.411, 9.138], [0.221, 8.744, 13.658], [0.542, 5.097, 12.153], [4.005, 6.403, 12.32], [1.244, 6.654, 9.551], [9.007, 1.204, 9.846], [8.526, 6.535, 12.823], [2.117, 10.123, 11.51], [7.872, 6.982, 7.523], [10.147, 10.115, 5.421], [5.003, 0.852, 5.185], [6.3, 9.358, 11.814], [0.236, 7.92, 9.64], [0.218, 3.897, 7.441], [6.376, 2.358, 10.929], [1.86, 1.195, 11.799], [9.927, 5.966, 6.005], [1.153, 6.205, 8.004], [5.3, 7.529, 10.289], [7.592, 0.254, 5.195], [1.126, 9.183, 12.364], [3.555, 4.084, 7.949], [7.472, 1.271, 10.301], [1.312, 5.689, 13.381], [7.071, 3.409, 11.904], [0.866, 2.248, 11.11], [6.264, 4.364, 6.19], [4.107, 6.509, 10.761], [9.721, 10.291, 9.529], [0.646, 5.603, 10.623], [4.898, 4.13, 8.862], [9.824, 1.736, 11.157], [6.743, 2.852, 5.74], [3.355, 4.049, 6.323], [0.978, 3.531, 12.057], [0.94, 9.397, 7.573], [4.732, 4.597, 5.635], [8.635, 9.6, 5.722], [7.565, 8.601, 9.611], [4.59, 9.426, 21.773], [5.716, 2.753, 18.293], [3.234, 7.546, 19.869], [7.464, 5.947, 13.894], [4.443, 4.252, 17.429], [7.358, 0.68, 23.533], [2.06, 9.425, 21.567], [0.818, 2.427, 23.155], [7.358, 7.683, 23.545], [8.295, 6.024, 17.844], [7.358, 4.176, 23.539], [4.915, 4.181, 23.582], [8.021, 3.692, 13.832], [4.915, 7.675, 23.584], [4.594, 2.429, 21.768], [8.551, 7.757, 19.809], [6.014, 0.718, 19.755], [8.156, 4.192, 19.881], [3.291, 4.155, 19.918], [3.237, 2.511, 17.792], [6.063, 2.427, 23.162], [9.837, 9.426, 21.776], [4.637, 0.989, 18.307], [3.228, 5.932, 17.737], [7.346, 2.302, 19.492], [4.916, 0.679, 23.584], [7.309, 5.936, 21.584], [6.062, 9.426, 23.165], [0.587, 6.999, 18.661], [6.026, 7.768, 19.705], [7.342, 6.018, 15.984], [0.813, 5.927, 23.158], [2.0, 2.534, 19.395], [9.526, 7.865, 17.685], [8.485, 0.651, 20.017], [3.475, 7.677, 22.053], [6.058, 5.928, 23.165], [8.822, 7.422, 15.908], [3.978, 8.866, 14.855], [8.722, 7.679, 22.066], [8.528, 4.371, 15.626], [7.308, 9.428, 21.58], [7.249, 6.078, 19.547], [4.592, 5.929, 21.765], [10.17, 4.181, 23.586], [8.517, 2.202, 17.872], [2.112, 7.68, 23.531], [9.388, 5.137, 12.518], [9.838, 5.931, 21.772], [2.005, 5.818, 19.402], [7.185, 9.528, 19.49], [3.226, 0.752, 19.785], [3.478, 4.178, 22.05], [3.149, 4.12, 15.491], [0.834, 4.152, 19.13], [2.065, 2.43, 21.567], [5.781, 7.406, 16.441], [2.112, 4.174, 23.524], [4.599, 7.496, 18.311], [3.48, 0.677, 22.05], [8.726, 4.179, 22.065], [10.171, 0.679, 23.584], [9.841, 2.431, 21.772], [0.817, 9.425, 23.157], [0.507, 9.307, 17.206], [8.728, 0.678, 22.062], [2.111, 0.675, 23.521], [5.606, 5.584, 18.522], [5.66, 9.393, 15.907], [2.062, 5.934, 21.571], [10.169, 7.675, 23.589], [7.314, 2.433, 21.578], [8.472, 9.62, 17.884], [7.264, 9.973, 14.942], [4.717, 2.386, 14.733], [9.588, 7.702, 13.148], [9.427, 2.248, 13.897], [2.358, 9.737, 15.795], [0.624, 1.03, 18.826], [6.907, 2.082, 14.27], [8.24, 0.561, 13.54], [4.707, 0.664, 16.238], [5.715, 4.517, 15.927], [9.604, 4.158, 17.7], [3.155, 6.523, 14.264], [10.008, 10.08, 14.26], [1.447, 3.15, 14.868], [2.528, 1.511, 14.604], [3.217, 8.96, 17.494], [5.672, 9.543, 17.965], [9.872, 0.779, 17.251], [1.72, 9.346, 19.306]]}, "run_times": ["melt and quench of 2 cells with the learned potential PET-MAD, 64 runs (164 atoms): 1,978 to 8,835 s each on 4 vCPUs (AMD EPYC, Intel Xeon).", "r²SCAN relaxation, 127 runs (164 atoms): 495 to 2,556 s each on 16 vCPUs (AMD EPYC, Intel Xeon).", "HSE06 single point, 4 runs (164 atoms): 1,406 to 2,789 s each on 16 vCPUs (Intel Xeon)."]}